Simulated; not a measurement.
{"formula": "La2Pd3Zn4Ga", "space_group": "P-4m2", "property": "plasma frequency and Fermi velocity", "method": {"name": "r²SCAN", "program": "The DFT code and BoltzTraP2 26.3.1", "known_error": "In our tests on 28 metals, its plasma frequencies missed the measured ones by 13% in the median and were mostly too high, most of all in the magnets Fe and FeSn, at 1.7 and 2.6 times the measured."}, "notes": ["BoltzTraP2 interpolated the bands from 252 irreducible k-points. The sums over the Fermi surface are at 300 K, without spin–orbit coupling. The plasma frequency is Drude's, unscreened. All electrons are taken to have one mean free path λ, which isn't calculated. Correlations that make electrons heavier are left out."], "structure": {"cell": {"a": 4.267, "c": 10.676}, "sites": [["La", "2g", 0, 0.5, 0.2453], ["Pd", "1a", 0, 0, 0], ["Pd", "2g", 0, 0.5, 0.631], ["Zn", "1c", 0.5, 0.5, 0.5], ["Zn", "1d", 0, 0, 0.5], ["Zn", "2g", 0, 0.5, 0.8689], ["Ga", "1b", 0.5, 0.5, 0]], "relaxed_in": "r²SCAN", "starting_structure": "a calculated one from the Alexandria database"}, "values": {"plasma_frequency_eV": 3.98, "rms_fermi_velocity_1e5_m_per_s": 4.64, "resistivity_times_mean_free_path_1e-16_ohm_m2": 15.8, "lowest_plasma_frequency_eV": 2.56, "highest_plasma_frequency_eV": 4.53, "resistivity_times_mean_free_path_along_best_axis_1e-16_ohm_m2": 12.2, "resistivity_times_mean_free_path_along_worst_axis_1e-16_ohm_m2": 39.3}, "ground_state": {"method": "r²SCAN", "program": "dft", "energy_above_hull_meV_per_atom": 51, "magnetic_order": "none"}, "notes_on_the_results": {"notes": ["The plasma frequency is 4.53 eV in the ab plane and 2.56 along c, with a root mean square of 3.98. On their own k-mesh, these sums have 0.55 states per eV and atom at the Fermi level.", "The resistivity times λ is 12.2 × 10⁻¹⁶ Ω m² in the ab plane and 39.3 along c, with a harmonic mean of 15.8."]}, "run_times": {"this_property": ["r²SCAN single point with band energies (10 atoms, 256 k-points, bands at 50 k-points): 23 s on 4 vCPUs (AMD EPYC).", "r²SCAN single point with band energies, 4 runs (10 atoms, 256 k-points): from 15 s (bands at 112 k-points) to 36 s (bands at 320 k-points) on 16 vCPUs (AMD EPYC), summing to 1.7 min.", "BoltzTraP2, band interpolation and Boltzmann transport, 3 runs (10 atoms, 9 bands): from 6 s (50 irreducible k-points) to 7 s (252 irreducible k-points) on 4 vCPUs (AMD EPYC), summing to 19 s.", "Together these used 30 vCPU-minutes."]}}